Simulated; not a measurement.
{"formula": "Sb2Te3", "space_group": "R-3m", "property": "the electronic and static permittivities, Born charges and optical vibrations at Γ", "method": {"name": "the dielectric response, starting from the crystal as relaxed in revPBE", "program": "our DFT code", "run_in": "revPBE", "as_run": ["Our DFT code calculated the response to a field and the vibrations at Γ by perturbation theory in revPBE, for the relaxed crystal. The k-mesh may be coarse for the vibrations. It wasn't refined further, since a small error in their forces would change the static permittivity by under 4%."], "by_quantity": ["birefringence: revPBE, of the electrons alone, at long wavelengths; in size", "refractive index: revPBE, of the electrons alone, at long wavelengths"], "in_general": "Perturbation theory gives the electronic permittivity and, except in most magnets, the Born charges. Where it can't take the ground state's functional, another stands in. Harmonic vibrations give the ions' part. Against measurements, r²SCAN's electronic permittivity was typically 5% off (HSE06's 2%), at worst 31% high or 66% low, and the top frequency 3%. Across 120 crystals, r²SCAN's static permittivity was typically 4% off below 20, and 21% above. Our DFT code gives the electrons' response and force constants. A repeat uses VASP. Our own scripts take slopes where runs give only forces or Berry phases, impose symmetry and sum rules, find the modes, and apply Gonze and Lee's formulas.", "caveats": ["In our tests r²SCAN's ε∞ was 7% above measurement in GaAs, but 29% in Cu₂O, whose band edge has d states."]}, "notes": ["Our DFT code calculated the response to a field and the vibrations at Γ by perturbation theory in revPBE, for the relaxed crystal. The k-mesh may be coarse for the vibrations. It wasn't refined further, since a small error in their forces would change the static permittivity by under 4%."], "caution": "Some of these results are doubtful; see the notes after them.", "structure": {"cell": {"a": 4.355, "c": 42.019}, "sites": [["Sb", "6c", 0, 0, 0.3812], ["Te", "3a", 0, 0, 0], ["Te", "6c", 0, 0, 0.245]], "relaxed_in": "revPBE", "starting_structure": "a measured one from the Crystallography Open Database"}, "values": {"electronic_permittivity": 18.05, "static_permittivity": 75.5, "refractive_index": 4.248, "birefringence": 3.189, "lowest_optical_vibration_at_Γ_in_cm⁻¹": 43, "highest_vibration_at_Γ_without_the_longitudinal_shift_in_cm⁻¹": 165, "highest_vibration_at_Γ_with_the_longitudinal_shift_in_cm⁻¹": 165}, "notes_on_the_results": {"notes": ["Electronic permittivity ε∞, with the ions held: 25.37 in the plane of a and b and 3.41 along c, with a mean of 18.05. Well below the gap and above the vibrations, the mean gives a refractive index of 4.248, and the birefringence is 3.189, with the lower index for a field along c. In revPBE, whose gaps are usually too narrow, the least direct gap is only 0.89 eV, so the index and the figures that follow from it may be too large. In our tests r²SCAN's ε∞ was 7% above measurement in GaAs, but 29% in Cu₂O, whose band edge has d states.", "Born charges in e, as means over directions: Sb +5.42 (principal values +0.57, +7.85 and +7.85), Te1 −3.94 (principal values −5.55, −5.55 and −0.72), Te2 −3.45 (principal values −5.07, −5.07 and −0.21).", "Static permittivity, with the ions free and the cell held: 112 in the plane of a and b and 3.52 along c, with a mean of 75.5. Of the 57.5 that the ions add to the mean, 57.0 comes from the vibration at 64 cm⁻¹ (kinetic energy 59% Sb and 41% Te). The polar vibrations' mean frequency, weighted by what each adds and taken over inverse squares, is 64 cm⁻¹.", "Optical vibrations at Γ, without the longitudinal shift, in cm⁻¹: 43 (×2), 59, 64* (×2), 96* (×2), 107 (×2), 108*, 155*, 165. Those marked * are infrared-active. The lowest one's kinetic energy is 55% Sb and 45% Te, and the highest one's 63% Sb and 37% Te. With the field that a long polar wave brings, the polar vibrations reach 157 cm⁻¹ at most, so the highest frequency is still the 165 of one that isn't polar."], "on_the_method": {"caveats": ["In revPBE, whose gaps are usually too narrow, the least direct gap is only 0.89 eV, so the index and the figures that follow from it may be too large.", "Its layers, chains or molecules are all but unbound in this functional, so its volume probably depends on where the relaxation stopped."]}}, "run_times": {"this_calculation": ["Our DFT code, revPBE DFPT Γ-point phonons, permittivity and Born charges with their ground state (5 atoms, 98 k-points, 160-point k-mesh for the field's response in a reduced basis): 8.0 min on 4 vCPUs (Intel Xeon).", "Our DFT code, revPBE DFPT Γ-point phonons, permittivity and Born charges with their ground state (5 atoms, 432 k-points, 2,400-point k-mesh for the field's response in a reduced basis): 4.7 min on 16 vCPUs (Intel Xeon).", "Together these used 1.8 vCPU-hours."]}}